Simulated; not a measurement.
{"formula": "SrZnF4", "space_group": "I4_1/a", "property": "Seebeck coefficient against doping and temperature", "of": {"carriers": "electrons"}, "method": {"name": "Boltzmann equation at a constant relaxation time, on HSE06's bands with spin–orbit coupling, as our own script fitted them to its levels and r²SCAN's", "program": "The DFT code and BoltzTraP2 26.3.1"}, "notes": ["BoltzTraP2 interpolated the bands from 81 k-points that symmetry leaves distinct, and misses further points near the edges by about 1 meV.", "Each mass is that of one parabolic band with as many electrons and the same conductivity or Seebeck coefficient.", "The values without an axis are for grains of all orientations side by side.", "While one sign of carrier conducts, the coefficient depends on how the relaxation time changes with energy, and not on its length. The second set of values has scattering in proportion to the density of states, which in doped crystals missed measurements by more, nearly always falling short, and sometimes had the wrong sign.", "The highest power factor is sought among the dopings of 10¹⁷ to 10²¹ per cm³ that give the coefficient the carriers' own sign, and leave the Fermi level within 0.5 eV of the gap.", "Doping only moves the Fermi level in the static crystal's bands, which is crude at 10²¹ per cm³. Phonon drag and polarons are left out, and whether the crystal can be so doped or so heated isn't calculated.", "The remaining notes are on the crystal's structure and ground state.", "The gap of a halide in r²SCAN is typically 25 to 35% too narrow, by our tests."], "caution": "Some of these results are doubtful; see the notes after them.", "structure": {"origin_choice": 2, "cell": {"a": 5.445, "c": 11.635}, "sites": [["Sr", "4a", 0, 0.25, 0.125], ["Zn", "4b", 0, 0.25, 0.625], ["F", "16f", 0.1638, -0.0036, 0.7103]], "relaxed_in": "r²SCAN", "starting_structure": "a measured one from the Crystallography Open Database"}, "values": {"net_doping_per_cm3": [1e+18, 1e+19, 1e+20, 1e+21], "seebeck_coefficient_microvolt_per_K": {"300 K": [-419, -227, -75, null], "600 K": [-508, -311, -134, null], "900 K": [-560, -363, -177, null]}, "seebeck_coefficient_with_scattering_by_density_of_states_microvolt_per_K": {"300 K": [-370, -184, -50, null], "600 K": [-460, -266, -97, null], "900 K": [-512, -316, -135, null]}, "seebeck_coefficient_by_axis_microvolt_per_K": {"a": {"300 K": [-419, -227, -75, null], "600 K": [-508, -311, -133, null], "900 K": [-560, -363, -177, null]}, "c": {"300 K": [-419, -227, -75, null], "600 K": [-507, -311, -134, null], "900 K": [-560, -363, -177, null]}}, "conductivity_over_relaxation_time_1e18_per_ohm_m_s": {"300 K": [0.05, 0.5, 4.9, null], "600 K": [0.049, 0.49, 4.8, null], "900 K": [0.048, 0.48, 4.8, null]}, "conductivity_over_relaxation_time_by_axis_1e18_per_ohm_m_s": {"a": {"300 K": [0.05, 0.5, 5.0, null], "600 K": [0.05, 0.5, 4.9, null], "900 K": [0.049, 0.49, 4.8, null]}, "c": {"300 K": [0.049, 0.49, 4.8, null], "600 K": [0.049, 0.49, 4.8, null], "900 K": [0.048, 0.48, 4.7, null]}}, "fermi_level_above_the_conduction_band_bottom_eV": {"300 K": [-0.06, 0.01, 0.14, null], "600 K": [-0.17, -0.05, 0.12, null], "900 K": [-0.31, -0.13, 0.09, null]}, "conductivity_mass_in_electron_masses": {"300 K": [0.56, 0.56, 0.57, null], "600 K": [0.57, 0.57, 0.58, null], "900 K": [0.58, 0.58, 0.59, null]}, "seebeck_mass_in_electron_masses": {"300 K": [0.56, 0.56, 0.56, null], "600 K": [0.56, 0.56, 0.56, null], "900 K": [0.56, 0.56, 0.56, null]}, "highest_power_factor_over_relaxation_time_1e10_W_per_m_K2_s": {"300 K": 3.1, "600 K": 8.6, "900 K": 16}, "doping_at_that_power_factor_per_cm3": {"300 K": 4e+19, "600 K": 1e+20, "900 K": 2e+20}, "seebeck_coefficient_at_that_power_factor_microvolt_per_K": {"300 K": -133, "600 K": -131, "900 K": -136}, "gap_of_these_bands_eV": 7.6}, "ground_state": {"method": "r²SCAN", "program": "dft", "energy_above_hull_meV_per_atom": 17, "magnetic_order": "none"}, "notes_on_the_results": {"notes": ["The bands are r²SCAN's, corrected by a fit to HSE06's own levels at 38 k-points. Near the edges the fit misses a point that is left out of it by about 7 meV, on average.", "The bands have a gap of 7.60 eV, against a gap of 5.91 eV in r²SCAN with spin–orbit coupling.", "Within 0.3 eV of their bottom, the conduction bands have minima at Γ (one valley).", "A null Seebeck coefficient at one doping is where the Fermi level would lie over 0.5 eV beyond the gap, which wasn't calculated."], "on_the_method": {"known_error": "In our only tests with gaps over 1 eV in r²SCAN, on three oxides and TiCoSb, whose gaps reach 2.2 eV, it fell short of all 14 measured coefficients, typically by a third."}}, "run_times": {"this_property": ["r²SCAN+SOC single point with band energies, 4 runs (12 atoms, 75 k-points): from 9 s (bands at 6 k-points) to 15 s (bands at 48 k-points) on 16 vCPUs (AMD EPYC), summing to 51 s.", "Gaussian-process model of a hybrid's correction to the bands, 3 runs: 2 to 3 s each on 4 vCPUs (AMD EPYC), summing to 7 s.", "HSE06+SOC single point with band energies, 2 runs (12 atoms, 3×3×3 k-mesh, light settings): 77 s (bands at 18 k-points) and 86 s (bands at 14 k-points) on 16 vCPUs (AMD EPYC).", "BoltzTraP2, band interpolation and Boltzmann transport (12 atoms, 17 bands, 81 irreducible k-points): 11 s on 4 vCPUs (AMD EPYC).", "BoltzTraP2, band interpolation and search for valleys (12 atoms, 17 bands, 81 irreducible k-points): 5 s on 4 vCPUs (AMD EPYC).", "Together these used 59 vCPU-minutes."]}}